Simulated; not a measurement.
{"formula": "K2(OH)Br", "space_group": "P2_1/m", "property": "point defect", "of": {"defect": "Se on Br's site"}, "method": {"name": "r²SCAN supercell at one k-point, searched from several starting structures in PBEsol, relaxed in VASP, given its energies by single points in our DFT code, corrected for its size, and set against HSE06's band edges", "program": "VASP 6.6.1 for the supercells' structures, with our DFT code for their energies, our DFT code for the band edges and the permittivity, and pydefect 0.10.1 for the correction", "known_error": "Twenty-four acceptors' levels were 0.26 eV from measured ones on average, and mostly too deep; formation energies were 0.5 eV off for Schottky and Frenkel pairs, nearly all in halides, and a like calculation of neutral oxygen vacancies was 0.8 eV off. All those tests but the oxygen vacancies' had VASP's energies for the supercells, and not our DFT code's. The cells weren't relaxed again in our DFT code, which would usually change the energies only slightly. A capture's relaxation and emission peak are more sensitive to that."}, "notes": ["Charges from +3 to −1 were calculated, in a supercell of 50 atoms whose images lie 10.0 Å apart. There, at one mean-value k-point, away from Γ, VASP relaxed 16 defect structures with PBEsol, and then, with r²SCAN, the best at each charge that the defect held. A relaxation stops, often at its first step in the second functional, once it is predicted to gain under 4 meV more in the first or 8 meV in the second, and that gain is counted. One that runs out of steps may have up to 50 meV left. The size correction (after Kumagai and Oba) uses a static permittivity of 5.4 to 6.2 by axis.", "The remaining notes are on the crystal's structure and ground state.", "The gap in r²SCAN is typically 20 to 30% too narrow, by our tests."], "structure": {"cell": {"a": 6.71, "b": 4.248, "c": 8.47, "beta": 108.15}, "sites": [["K", "2e", 0.205, 0.25, 0.3818], ["K", "2e", 0.2098, 0.25, 0.966], ["O", "2e", 0.8135, 0.25, 0.8281], ["H", "2e", 0.6622, 0.25, 0.7887], ["Br", "2e", 0.6784, 0.25, 0.3]], "relaxed_in": "r²SCAN", "starting_structure": "a calculated one from the Materials Project"}, "values": {"host_band_gap_eV": 5.17, "stable_charges": null, "transition_levels": [{"charges": "+3/+2", "above_valence_band_eV": null, "below_conduction_band_eV": null}, {"charges": "+2/0", "above_valence_band_eV": null, "below_conduction_band_eV": null}, {"charges": "0/-1", "above_valence_band_eV": null, "below_conduction_band_eV": null}], "formation_energy_with_fermi_level_at_valence_band_top_eV": {"+3": null, "+2": -1.37, "+1": null, "0": 0.97, "-1": 3.44}, "formation_energy_with_fermi_level_in_mid_gap_eV": 0.86, "growth_for_these_energies": {"favours_the_defect": "most", "chemical_potentials_from_elements_at_0_K_eV": {"Se": -0.66, "Br": -2.35}, "in_equilibrium_with": ["solid KBr from the Materials Project", "solid KOH from the Materials Project", "solid K₂Se from the Materials Project", "solid KOH·H₂O from the Materials Project", "solid K₂SeO₃ (structure by analogy)"]}, "unpaired_electrons": {"+3": null, "+2": 1, "0": 1, "-1": 0}, "capture_of_a_carrier": {"charge_before": 0, "captures": "electron", "zero_phonon_line_eV": 2.7, "relaxation_energy_eV": 0.83, "mean_phonon_energy_meV": 37, "huang_rhys_factor": 22.1, "classical_barrier_to_nonradiative_capture_eV": 1.07, "emission_peak_if_radiative_eV": 1.88, "emission_width_at_300_K_eV": 0.53}}, "ground_state": {"method": "r²SCAN", "program": "our DFT code", "energy_above_hull_meV_per_atom": 3, "magnetic_order": "none"}, "notes_on_the_results": {"notes": ["Aligned by the mean electrostatic potential, HSE06's valence-band top lies 0.74 eV below r²SCAN's, and its conduction-band bottom 0.17 eV above r²SCAN's, whose gap is 4.26 eV with the supercell's settings. Unless it is said below, a deep level stays put while those edges move, so its depth changes by that edge's shift.", "The formation energies and levels are from single points in our DFT code with r²SCAN, at the same k-point, on the structures that VASP relaxed: the perfect cell's and the defect's at charges of +3, +2, +1, 0 and −1. The elements' energies are our DFT code's too, as the chemical potentials are. The structures, the spins, the orbitals that decide which states count and the relaxation that follows a capture are VASP's. So are r²SCAN's own gap and band edges above, and the energy by which the perfect crystal traps a carrier, which therefore compares only roughly with the energies here.", "At a charge of −1, it has 2 H at 2.78 Å and 7 K at 3.23 to 3.34 Å, where Br had 2 H at 3.04 Å and 7 K at 3.33 to 3.51 Å. At a charge of 0, with one unpaired electron and 84% of the atoms' spin on one Se, it has 2 H at 2.97 Å and 7 K at 3.36 to 3.45 Å, where Br had 2 H at 3.04 Å and 7 K at 3.33 to 3.51 Å. At a charge of +2, with one unpaired electron and 94% of the atoms' spin on one Se and one O, it has 1 O at 1.87 Å, 2 H at 2.33 to 2.55 Å and 4 K at 3.25 to 3.48 Å, where Br had 2 H at 3.04 Å and 7 K at 3.33 to 3.51 Å (of which 3 K are now 3.72 to 4.15 Å away), and lies 0.7 Å off the site, and one O atom has moved 1.6 Å towards the defect's site. At a charge of +3, it has 2 O at 1.82 Å, 2 H at 2.26 to 2.31 Å and 2 K at 3.34 to 3.41 Å, where Br had 2 H at 3.04 Å and 7 K at 3.33 to 3.51 Å (of which 5 K are now 3.55 to 4.20 Å away), and lies 0.5 Å off the site, and 2 O atoms have moved 1.4 to 1.6 Å towards the defect's site.", "These energies put the crystal 3 meV per atom above its competing phases of other formulas, which is within the functional's error, so it is taken as level with them, which narrows the chemical potentials' range or fixes them.", "At a charge of 0 the defect can capture an electron from the conduction-band bottom, which frees 2.70 eV. The atoms then move, by 5.4 amu^½ Å in mass-weighted distance, and give 0.83 eV to phonons, so the emission peaks at 1.88 eV. Of that relaxation, 0.44 eV is the correction for the cell's size, mostly for the ions' polarisation beyond it. The motion and its forces are only those within the cell. By the forces that set off that motion, the phonons' mean energy is 37 meV, and so the Huang–Rhys factor is 22. That makes the band 0.41 eV wide at half its height in the cold, and 0.53 eV at 300 K. The two states' parabolas cross 1.1 eV up, which is the classical barrier to capture without light. Any error in HSE06's gap passes into these energies. Stiff modes rule the phonons' mean energy, so the Huang–Rhys factor is a lower bound. In our tests in GaN, this method's emission peaks were 0.15 to 0.9 eV too low.", "Br₂, H₂ and O₂ are taken as no richer than at 1000 K and 1 bar, and all else is at 0 K. With the Fermi level near enough to the valence-band top, or less than 1.73 eV below the conduction-band bottom, its energy is below zero, so it would form until it had pushed the Fermi level back.", "The size correction reaches 2.9 eV, so the energy at a charge of +3 is less sure. By this method, the last hole at a charge of +3 is bound hardly more deeply, if at all, than one that traps itself in the perfect crystal, which gains 0.96 eV with its self-interaction avoided. So it may belong or pass to the host, and that charge may not be stable. Only the nearest neighbours are listed, so longer bonds may be left out. HSE06 often makes so wide a gap too narrow, by a few tenths of an eV or, in the widest, by over 2 eV, so levels may lie further from one edge or both than is given, and one just inside the true gap may be missed. The edges' error also passes into the formation energies of charged states, and of those with a shallow or localised carrier.", "At a charge of +1 this Se may be lower if it bonds to a chalcogen atom of the host's, which the search didn't try at that charge. So the values that this is likeliest to change aren't given, and the others are for the structures that were found.", "With two or more holes, this defect may have a lower structure than the search found, since the atoms around it can then bond or move in more ways than were tried. So the values that this is likeliest to change aren't given, and the others are for the structures that were found."]}, "run_times": {"this_property": ["Our DFT code, r²SCAN single point (10 atoms, 36 k-points): 10 s on 4 vCPUs (Intel Xeon).", "Our DFT code, HSE06 single point with band energies (10 atoms, 30 k-points, bands at 3 k-points): 43 s on 16 vCPUs (Intel Xeon).", "Our DFT code, r²SCAN single point with band energies (10 atoms, 96 k-points, bands at 4 k-points): 13 s on 4 vCPUs (Intel Xeon).", "Our DFT code, r²SCAN DFPT Γ-point phonons, permittivity and Born charges with their ground state (10 atoms, 36 k-points, further k-points of its own for the field's response): 19 s on 16 vCPUs (AMD EPYC).", "pydefect, finite-size charge corrections, 19 runs: 1 to 3 s each on 4 vCPUs, summing to 37 s.", "Our DFT code, r²SCAN single point, 6 runs (50 atoms, 1 k-point): from 16 s to 54 s (spin-polarised) on 4 vCPUs (Intel Xeon), summing to 3.5 min.", "Its runs, timed or not, include those on the perfect crystal, and any on an element, but not those behind its hull of competing phases."]}}